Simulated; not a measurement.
{"formula": "Lu4Zr3O12", "space_group": "P1", "property": "Seebeck coefficient against doping and temperature", "of": {"carriers": "holes"}, "method": {"name": "Boltzmann equation at a constant relaxation time, on HSE06's bands with spin–orbit coupling, as our own script fitted them to its levels and r²SCAN's", "program": "The DFT code and BoltzTraP2 26.3.1", "known_error": "In our only tests with gaps over 1 eV in r²SCAN, on three oxides and TiCoSb, whose gaps reach 2.2 eV, it fell short of all 14 measured coefficients, typically by a third."}, "notes": ["BoltzTraP2 interpolated the bands from 119 k-points that symmetry leaves distinct, and misses further points near the edges by about 5 meV.", "Each mass is that of one parabolic band with as many holes and the same conductivity or Seebeck coefficient.", "The values without an axis are for grains of all orientations side by side. In so low a symmetry the axes are the conductivity's principal ones, which are found anew at each doping and temperature.", "While one sign of carrier conducts, the coefficient depends on how the relaxation time changes with energy, and not on its length. The second set of values has scattering in proportion to the density of states, which in doped crystals missed measurements by more, nearly always falling short, and sometimes had the wrong sign.", "Doping only moves the Fermi level in the static crystal's bands, which is crude at 10²¹ per cm³. Phonon drag and polarons are left out, and whether the crystal can be so doped or so heated isn't calculated.", "The remaining notes are on the crystal's structure and ground state.", "The gap in r²SCAN is typically 20 to 30% too narrow, by our tests."], "caution": "Some of these results are doubtful; see the notes after them.", "structure": {"cell": {"a": 6.299, "b": 6.316, "c": 6.323, "alpha": 99.11, "beta": 99.59, "gamma": 99.35}, "sites": [["Lu", "1a", 0, 0, 0], ["Lu", "1a", 0.0888, 0.5499, 0.2497], ["Lu", "1a", 0.5334, 0.2961, 0.1751], ["Lu", "1a", 0.7014, 0.8251, 0.469], ["Zr", "1a", 0.2505, 0.0791, 0.5487], ["Zr", "1a", 0.3924, 0.6916, 0.8607], ["Zr", "1a", 0.7807, 0.3843, 0.7216], ["O", "1a", 0.0733, 0.5954, 0.9026], ["O", "1a", 0.2138, 0.256, 0.2942], ["O", "1a", 0.3155, 0.7618, 0.544], ["O", "1a", 0.3358, 0.0069, 0.9359], ["O", "1a", 0.4482, 0.3698, 0.7642], ["O", "1a", 0.4697, 0.6304, 0.1752], ["O", "1a", 0.5707, 0.1211, 0.4586], ["O", "1a", 0.7136, 0.7542, 0.8036], ["O", "1a", 0.817, 0.5025, 0.442], ["O", "1a", 0.8163, 0.2733, 0.0268], ["O", "1a", 0.9744, 0.125, 0.6782], ["O", "1a", 0.9806, 0.8699, 0.2945]], "relaxed_in": "r²SCAN", "starting_structure": "a guess, made by putting other elements into another crystal's structure, and relaxing or resizing it with learned potentials"}, "values": {"net_doping_per_cm3": [1e+18, 1e+19, 1e+20, 1e+21], "seebeck_coefficient_microvolt_per_K": {"300 K": [752, 554, 357, 171], "600 K": [836, 638, 440, 245], "900 K": [877, 678, 480, 283]}, "seebeck_coefficient_with_scattering_by_density_of_states_microvolt_per_K": {"300 K": [667, 469, 273, 99], "600 K": [786, 588, 391, 202], "900 K": [847, 649, 451, 258]}, "seebeck_coefficient_by_axis_microvolt_per_K": {"best conducting": {"300 K": [725, 527, 330, 145], "600 K": [812, 614, 416, 221], "900 K": [861, 663, 465, 270]}, "second": {"300 K": [787, 588, 391, 196], "600 K": [850, 652, 454, 256], "900 K": [881, 683, 484, 286]}, "third": {"300 K": [776, 578, 381, 194], "600 K": [860, 662, 463, 267], "900 K": [893, 694, 496, 296]}}, "conductivity_over_relaxation_time_1e18_per_ohm_m_s": {"300 K": [0.0028, 0.028, 0.27, 2.3], "600 K": [0.0016, 0.016, 0.16, 1.5], "900 K": [0.0012, 0.012, 0.12, 1.2]}, "conductivity_over_relaxation_time_by_axis_1e18_per_ohm_m_s": {"best conducting": {"300 K": [0.0045, 0.045, 0.43, 3.2], "600 K": [0.002, 0.02, 0.2, 1.8], "900 K": [0.0014, 0.014, 0.14, 1.3]}, "second": {"300 K": [0.0022, 0.022, 0.22, 2.0], "600 K": [0.0015, 0.015, 0.15, 1.4], "900 K": [0.0012, 0.012, 0.12, 1.2]}, "third": {"300 K": [0.0018, 0.018, 0.17, 1.5], "600 K": [0.0012, 0.012, 0.12, 1.2], "900 K": [0.001, 0.01, 0.1, 1.0]}}, "fermi_level_below_the_valence_band_top_eV": {"300 K": [-0.17, -0.11, -0.05, 0.02], "600 K": [-0.4, -0.28, -0.17, -0.04], "900 K": [-0.65, -0.47, -0.3, -0.11]}, "conductivity_mass_in_electron_masses": {"300 K": [10, 10, 10, 12], "600 K": [18, 18, 18, 19], "900 K": [23, 23, 23, 24]}, "seebeck_mass_in_electron_masses": {"300 K": [7.4, 7.4, 7.4, 7.5], "600 K": [7.1, 7.1, 7.1, 7.0], "900 K": [6.5, 6.5, 6.5, 6.4]}, "highest_power_factor_over_relaxation_time_1e10_W_per_m_K2_s": {"300 K": 6.7, "600 K": 8.8, "900 K": 9.3}, "doping_at_that_power_factor_per_cm3": {"300 K": 9e+20, "600 K": 1e+21, "900 K": 1e+21}, "seebeck_coefficient_at_that_power_factor_microvolt_per_K": {"300 K": 183, "600 K": 245, "900 K": 283}, "gap_of_these_bands_eV": 5.94}, "ground_state": {"method": "r²SCAN", "program": "dft", "energy_above_hull_meV_per_atom": 0, "magnetic_order": "none"}, "notes_on_the_results": {"notes": ["The holes are so heavy that they may hop rather than move in bands, which the calculation assumes.", "The bands are r²SCAN's, corrected by a fit to HSE06's own levels at 64 k-points. Near the edges the fit misses a point that is left out of it by about 21 meV, on average.", "The bands have a gap of 5.94 eV, against a gap of 4.55 eV in r²SCAN with spin–orbit coupling.", "Within 0.3 eV of their top, the valence bands have maxima at Γ (one valley), at Γ (one valley, in one spin–orbit branch, 0.14 eV lower), at a point near k = (−0.17, 0.33, 0.35) (2 valleys, in one spin–orbit branch, 0.19 eV lower), at a point near k = (−0.15, 0.17, 0.32) (2 valleys, in one spin–orbit branch, 0.21 eV lower) and further off at other points. Here k is in the reciprocal axes of the conventional cell. Near the valence band's top the fit misses one of HSE06's own levels by 69 meV, so a valley there may be only the fit's, and the holes' masses and coefficients may be well off. Valleys with a barrier of under 15 meV between them count as one. Where the coupling parts the spins, a valley that is named for a point may lie beside it.", "The highest power factor is sought among the dopings of 10¹⁷ to 10²¹ per cm³ that give the coefficient the carriers' own sign, and leave the Fermi level within 0.5 eV of the gap. At 600 and 900 K it is still rising at one of those limits."]}, "run_times": {"this_property": ["r²SCAN+SOC single point with band energies, 6 runs (19 atoms, 48 k-points): from 34 s (bands at 10 k-points) to 73 s (bands at 68 k-points) on 16 vCPUs (AMD EPYC), summing to 5.2 min.", "Gaussian-process model of a hybrid's correction to the bands, 5 runs: 2 to 5 s each on 4 vCPUs (AMD EPYC), summing to 15 s.", "HSE06+SOC single point with band energies, 8 runs (19 atoms, 18 k-points, light settings): from 99 s (bands at 6 k-points) to 2.3 min (bands at 9 k-points) on 32 vCPUs (AMD EPYC), summing to 15 min.", "BoltzTraP2, band interpolation and Boltzmann transport (19 atoms, 56 bands, 119 irreducible k-points): 23 s on 4 vCPUs (AMD EPYC).", "BoltzTraP2, band interpolation and search for valleys (19 atoms, 56 bands, 119 irreducible k-points): 6 s on 4 vCPUs (AMD EPYC).", "Together these used 9.5 vCPU-hours."]}}